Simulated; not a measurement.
{"formula": "RbAg2BrCl2", "space_group": "P2_1/m", "property": "refractive index and optical absorption", "method": {"name": "r²SCAN+rVV10 by independent particles, moved to HSE06's gap, without excitons, local fields, phonons or spin–orbit coupling", "program": "dft", "known_error": "In our tests on 54 crystals with direct gaps over 1.2 eV, it missed the refractive index measured below the gap by 3% on average, while Abbe numbers were about a quarter too high, and absorption near the edge was often only half the measured."}, "notes": ["The onsets share the error of HSE06's gap. In our tests on 80 compounds of Cu or Ag, HSE06 missed the measured gap by 0.35 eV on average, and was usually too narrow.", "The remaining notes are on the crystal's structure and ground state.", "r²SCAN+rVV10 puts Cu's and Ag's filled d levels too high, so such a compound's gap is typically 1 to 2 eV too narrow, and can close."], "values": {"refractive_index_at_long_wavelengths": 1.87, "electronic_permittivity": 3.49, "refractive_index_at_589_nm": 1.92, "refractive_index_at_589_nm_by_polarisation": {"along b": 1.9, "at 33° from c": 1.91, "at 15° from a": 1.95}, "birefringence_at_long_wavelengths": 0.037, "birefringence_at_589_nm": 0.053, "abbe_number": 20, "onset_of_direct_absorption_at_1_per_μm_eV": 3.24, "onset_above_band_gap_eV": 0.05, "onset_of_direct_absorption_at_10_per_μm_eV": 4.14, "direct_absorption_at_589_nm_per_μm": 0, "efficiency_of_an_ideal_solar_cell_0.5_μm_thick_by_direct_absorption_percent": 2.5}, "structure": {"cell": {"a": 7.577, "b": 5.715, "c": 8.051, "beta": 108.66}, "sites": [["Rb", "2e", 0.1525, 0.25, 0.3248], ["Ag", "4f", 0.3978, 0.0017, 0.8155], ["Br", "2e", 0.7268, 0.25, 0.9354], ["Cl", "2e", 0.0952, 0.25, 0.7142], ["Cl", "2e", 0.6105, 0.25, 0.4467]], "relaxed_in": "r²SCAN+rVV10", "starting_structure": "a calculated one from the Alexandria database"}, "ground_state": {"method": "r²SCAN+rVV10", "program": "dft", "energy_above_hull_meV_per_atom": 46, "magnetic_order": "none"}, "notes_on_the_results": {"notes": ["Every transition is moved up by 0.88 eV, which makes the least direct gap 3.19 eV, as in HSE06. That is also its band gap.", "The transition across r²SCAN+rVV10's least direct gap, at Γ, is allowed: its Kane energy 2|p|²/m is 1.07 eV, as a mean over polarisations. That is summed over the 2 transitions within about 0.03 eV of the lowest.", "Some polarisation reaches 1 per μm at 3.21 eV, and at 3.45 eV all of them do, a spread of 0.24 eV. The first polarisation lies nearly perpendicular to the ab plane and the last at 3° from a, 84° apart.", "Up to 10 eV, the mean ε₂, smoothed by 0.1 eV, has peaks of 1.0 at 4.3 eV, 4.7 at 8.1 eV and 4.3 at 9.2 eV.", "Sunlight (AM1.5G) offers 1.1 mA/cm² above the band gap of 3.19 eV, of which a film 500 nm thick on a mirror, with no reflection at its front, absorbs 0.9. With only the radiative loss of a perfect absorber with that gap, a film's efficiency would be 2.5%."]}, "run_times": {"this_property": ["HSE06 single point with band energies (12 atoms, 36 k-points, bands at 7 k-points): 31 s on 16 vCPUs (Intel Xeon).", "r²SCAN+rVV10 single point with independent-particle optics (12 atoms, 48 k-points, 128 bands, k·p interpolation between the k-points): 77 s on 4 vCPUs (Intel Xeon).", "r²SCAN+rVV10 single point with independent-particle optics (12 atoms, 48 k-points, 1 k-point for the optics, 23 empty bands): 41 s on 4 vCPUs (Intel Xeon).", "Together these used 16 vCPU-minutes."]}}